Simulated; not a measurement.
{"material": "amorphous Hf₄₁La₃₇Sc₂₂ oxide", "family": "amorphous high-κ oxides", "design": {"base": "Hf", "second": "La", "second_percent": 37, "third": "Sc", "third_percent": 22, "fourth": null, "fourth_percent": 0, "nitrogen": 0}, "nominal_atomic_percent": {"Hf": 15.16, "La": 13.68, "O": 63.03, "Sc": 8.13}, "method": "One cell of this glass, which learned potentials quenched from the melt and DFT then relaxed. One cell's values scatter about the glass's. Springs kept the hot anions from pairing. So fast a quench leaves more disorder than a real glass has, and the composition may really crystallise or unmix. VASP then calculated the cells in r²SCAN+rVV10 at one k-point, without spin. A cell counts as relaxed if no force is over 0.15 eV/Å. A learned potential proposes how the ions follow a strain or a field, and directions in which it slides are pinned. That can leave one cell's modulus a fifth too high. The moduli are Voigt's averages, an upper bound. Neighbours are counted within 1.32 times the cation's usual distance to its three nearest anions, and their means are over the cations. The mean bond length averages each kind of bond's median. The formation energy is from the elements' crystals and molecules, whose runs had their own cutoff and k-meshes, with no correction. The electrons' responses are plain r²SCAN's. The spectrum is of independent electrons on a finer mesh, with the empty bands raised by HSE06's shift. Tauc's line is fitted where α is 30,000 to 200,000 per cm, and no gap is given where it ends well below the cells' lowest transitions. The index is at 633 nm, from ε∞ in a finite field, with that spectrum's dispersion.", "check_against_measurements": {"summary": "Against measurements on dense films and bulk glasses of oxides and oxynitrides, this method's mean error, and its root-mean-square error in a change, were: density 1% low and 5% (45 cases); Young's modulus 18% low and 21% (29 cases); index 1% high and 3% (34 cases); dielectric constant κ 3% low and 37% (76 cases); Tauc gap 13% low and 23% (31 cases, and 1 with no value). Over amorphous materials of all sorts, they were 1% high and 2% for 50 bond lengths, and 1% high and 13% for 53 coordination numbers. No formation energy or thermal conductivity was compared.", "properties": {"density": {"bar": "met", "least_change_taken_as_resolved": "12%"}, "Young's modulus": {"bar": "missed, with an error in a change of 21% (23% among films), against a bar of 11% and 64% for predicting no change", "least_change_taken_as_resolved": "26%"}, "refractive index": {"bar": "missed, with an error in a change of 4.1% among films, against a bar of 3.5% and 19% for predicting no change", "least_change_taken_as_resolved": "7%"}, "dielectric constant κ": {"bar": "missed, with an error in a change of 37% (45% among films), against a bar of 15% and 90% for predicting no change", "least_change_taken_as_resolved": "57%"}, "Tauc gap": {"bar": "missed, with an error in a change of 23%, against a bar of 9% and 39% for predicting no change", "least_change_taken_as_resolved": "26%"}, "mean bond length": {"bar": "missed, with an error in a change of 2.7% among films, against a bar of 2% and 22% for predicting no change", "least_change_taken_as_resolved": "4%"}, "mean coordination number": {"bar": "missed, with an error in a change of 13% (15% among films), against a bar of 10% and 69% for predicting no change", "least_change_taken_as_resolved": "17%"}}}, "known_limit": "In the comparison with measurements, five of nine films with much La or Zr had a calculated κ of 1.6 to 1.8 times the measured one, though two of LaLuO₃ had a third too little. So a rise in κ that comes from adding either may not be real.", "atoms_in_the_cell": {"Hf": 15, "La": 14, "O": 63, "Sc": 8}, "density_g_per_cm3": 7.046, "youngs_modulus_gpa": 110.341, "mean_coordination": 6.514, "mean_bond_length_angstrom": 2.266, "formation_energy_ev_per_atom": -3.789, "static_dielectric_constant": 22.971, "refractive_index": 2.06, "tauc_gap_ev": 5.489, "bulk_modulus_gpa": 116.19, "shear_modulus_gpa": 41.119, "electronic_dielectric_constant": 4.123, "hse06_gap_between_levels_at_gamma_ev": 5.247, "failures": [], "structure_from_the_learned_potential": {"cubic_cell_side_angstrom": 11.242, "positions_angstrom": {"Hf": [[5.311, 7.807, 9.663], [10.558, 6.176, 4.039], [7.433, 9.32, 6.748], [2.881, 6.928, 4.305], [7.22, 3.728, 3.383], [3.174, 2.804, 7.969], [2.28, 11.15, 5.31], [1.524, 5.274, 1.261], [5.774, 1.302, 1.97], [8.972, 3.972, 5.92], [2.493, 10.686, 1.978], [6.782, 6.774, 3.225], [8.856, 0.591, 0.868], [4.243, 8.854, 7.137], [11.087, 1.484, 6.576]], "La": [[8.59, 6.263, 8.812], [3.284, 3.074, 4.184], [11.15, 8.613, 11.23], [5.679, 4.615, 11.093], [10.537, 2.818, 9.933], [6.028, 0.209, 9.821], [2.27, 5.914, 9.401], [0.031, 8.514, 6.887], [5.805, 1.253, 6.327], [5.383, 5.54, 6.677], [5.156, 9.581, 3.81], [2.863, 2.463, 0.142], [2.199, 10.861, 9.14], [10.997, 2.826, 2.967]], "O": [[3.949, 9.405, 1.687], [6.614, 5.274, 4.558], [3.583, 5.225, 4.838], [3.832, 0.985, 2.179], [6.793, 9.202, 9.984], [5.417, 2.192, 0.144], [7.233, 5.162, 1.853], [1.773, 1.911, 9.208], [0.133, 9.627, 9.144], [4.403, 9.692, 9.001], [5.875, 7.295, 0.387], [6.386, 0.38, 3.759], [7.497, 11.032, 7.921], [2.167, 6.844, 2.433], [10.857, 5.254, 2.095], [6.212, 7.947, 7.605], [9.068, 8.747, 7.826], [9.24, 10.052, 11.197], [8.923, 6.94, 2.934], [7.956, 2.031, 2.317], [0.195, 6.5, 8.087], [9.038, 4.665, 10.537], [2.491, 9.633, 3.993], [7.09, 8.766, 2.467], [4.375, 1.128, 8.299], [3.892, 7.047, 8.019], [3.467, 7.701, 10.526], [3.963, 0.842, 4.984], [10.547, 8.424, 4.316], [1.114, 6.844, 5.316], [1.936, 3.452, 2.233], [6.239, 5.951, 9.313], [0.207, 10.849, 5.728], [9.153, 4.344, 3.859], [1.816, 1.753, 6.367], [6.844, 11.128, 0.905], [9.794, 5.891, 5.883], [9.433, 10.867, 2.847], [8.948, 7.351, 11.207], [0.696, 9.731, 1.846], [4.574, 3.244, 6.477], [7.211, 8.04, 4.923], [10.444, 0.822, 8.288], [0.84, 6.61, 11.158], [7.706, 4.664, 7.259], [7.477, 2.626, 5.136], [5.549, 10.122, 6.188], [2.152, 4.479, 7.473], [4.841, 7.143, 3.053], [9.926, 1.921, 5.016], [10.457, 1.824, 0.834], [3.543, 5.27, 0.646], [8.518, 1.12, 10.204], [10.504, 3.454, 7.183], [0.468, 4.423, 4.599], [2.239, 0.131, 0.114], [1.327, 0.682, 3.509], [8.425, 10.383, 5.28], [3.903, 3.854, 9.502], [5.377, 3.107, 2.912], [1.122, 3.999, 10.9], [2.449, 9.821, 6.899], [4.224, 7.892, 5.398]], "Sc": [[8.645, 8.947, 3.789], [8.318, 0.804, 4.178], [7.52, 8.771, 0.483], [9.263, 10.647, 9.073], [0.581, 5.147, 6.557], [0.015, 10.239, 3.62], [9.117, 5.704, 1.042], [3.93, 7.407, 1.191]]}}, "structure_relaxed_by_dft": {"cubic_cell_side_angstrom": 11.217, "positions_angstrom": {"Hf": [[5.307, 7.782, 9.671], [10.525, 6.162, 4.037], [7.414, 9.291, 6.724], [2.872, 6.953, 4.285], [7.2, 3.73, 3.375], [3.181, 2.807, 7.945], [2.271, 11.094, 5.298], [1.517, 5.261, 1.272], [5.753, 1.3, 1.963], [8.967, 3.954, 5.911], [2.488, 10.658, 1.971], [6.758, 6.762, 3.133], [8.825, 0.615, 0.865], [4.242, 8.821, 7.153], [11.084, 1.493, 6.574]], "La": [[8.549, 6.269, 8.754], [3.265, 3.053, 4.176], [11.135, 8.607, 11.188], [5.677, 4.594, 11.084], [10.512, 2.822, 9.896], [6.017, 0.214, 9.789], [2.264, 5.883, 9.4], [0.024, 8.489, 6.863], [5.796, 1.251, 6.293], [5.342, 5.553, 6.604], [5.147, 9.558, 3.829], [2.847, 2.449, 0.137], [2.185, 10.855, 9.095], [10.963, 2.808, 2.964]], "O": [[3.966, 9.399, 1.693], [6.588, 5.3, 4.5], [3.546, 5.219, 4.794], [3.809, 1.001, 2.169], [6.786, 9.18, 9.958], [5.402, 2.169, 0.13], [7.241, 5.142, 1.819], [1.759, 1.924, 9.172], [0.148, 9.608, 9.106], [4.385, 9.674, 9.005], [5.869, 7.285, 0.437], [6.374, 0.387, 3.75], [7.481, 11.013, 7.894], [2.149, 6.847, 2.415], [10.835, 5.237, 2.118], [6.218, 7.914, 7.612], [9.042, 8.716, 7.816], [9.234, 10.054, 11.165], [8.9, 6.935, 2.925], [7.936, 2.033, 2.303], [0.23, 6.502, 8.064], [9.036, 4.669, 10.483], [2.535, 9.55, 4.01], [7.07, 8.762, 2.467], [4.367, 1.132, 8.284], [3.911, 7.02, 8.05], [3.448, 7.698, 10.524], [3.962, 0.798, 4.962], [10.511, 8.401, 4.317], [1.093, 6.818, 5.277], [1.91, 3.43, 2.223], [6.246, 5.94, 9.334], [0.205, 10.832, 5.714], [9.13, 4.342, 3.859], [1.844, 1.736, 6.351], [6.829, 11.091, 0.901], [9.77, 5.878, 5.891], [9.401, 10.849, 2.823], [8.929, 7.364, 11.182], [0.704, 9.669, 1.867], [4.564, 3.235, 6.44], [7.18, 8.031, 4.92], [10.43, 0.823, 8.275], [0.785, 6.575, 11.149], [7.674, 4.654, 7.223], [7.455, 2.626, 5.12], [5.534, 10.089, 6.199], [2.18, 4.485, 7.438], [4.804, 7.153, 3.07], [9.894, 1.926, 5.031], [10.434, 1.831, 0.833], [3.527, 5.259, 0.652], [8.48, 1.127, 10.176], [10.499, 3.453, 7.203], [0.454, 4.375, 4.617], [2.226, 0.101, 0.108], [1.339, 0.636, 3.497], [8.417, 10.369, 5.271], [3.899, 3.85, 9.487], [5.359, 3.109, 2.887], [1.121, 3.999, 10.869], [2.44, 9.762, 6.881], [4.24, 7.809, 5.446]], "Sc": [[8.606, 8.924, 3.791], [8.304, 0.805, 4.169], [7.519, 8.803, 0.483], [9.24, 10.628, 9.048], [0.595, 5.141, 6.547], [11.205, 10.205, 3.61], [9.137, 5.701, 0.998], [3.909, 7.401, 1.206]]}}, "run_times": ["melt and quench on the learned potential PET-MAD-S 1.6 (with VASP's single points, to correct its pressure), 6 runs (100 to 103 atoms): 10,520 to 15,045 s each on 4 vCPUs (AMD EPYC).", "r²SCAN+rVV10 relaxation in VASP, 6 runs (100 to 103 atoms): 404 to 1,246 s each on 16 vCPUs (AMD EPYC, Intel Xeon).", "r²SCAN response to a field in VASP, 4 runs (100 to 103 atoms): 2,213 to 4,396 s each on 16 vCPUs (AMD EPYC, Intel Xeon).", "r²SCAN+rVV10 force constants in VASP, 4 runs (100 to 103 atoms): 1,183 to 1,396 s each on 16 vCPUs (AMD EPYC, Intel Xeon).", "r²SCAN+rVV10 elastic constants in VASP, 6 runs (100 to 103 atoms): 1,448 to 4,766 s each on 16 vCPUs (AMD EPYC, Intel Xeon).", "HSE06 levels in VASP, 4 runs (100 to 103 atoms): 475 to 1,021 s each on 16 vCPUs (AMD EPYC).", "r²SCAN optical spectrum in VASP, 4 runs (100 to 103 atoms): 990 to 1,747 s each on 16 vCPUs (AMD EPYC, Intel Xeon)."]}